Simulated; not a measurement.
{"formula": "CaZn2WN4", "space_group": "Pmn2_1", "property": "Bader charges", "method": {"name": "r²SCAN, with Bader's analysis of the density", "program": "our DFT code", "known_error": "In our tests on over 100 crystals, our DFT code's and VASP's mean charges of an element differed by 0.01 e in the median, and by about 0.3 e at most, in perchlorates, where our DFT code's match a calculation with all the electrons."}, "notes": ["A Bader charge is not an oxidation state: in a salt it's usually smaller, and in an alloy it also counts how the atoms share the space.", "Our own script averages the atoms' charges, and gives any maximum of the density on a bond between two like atoms of a non-metal or metalloid to those atoms.", "The values leave out spin–orbit coupling.", "The remaining notes are on the crystal's structure and ground state.", "The gap in r²SCAN is typically 20 to 30% too narrow, by our tests."], "structure": {"cell": {"a": 7.142, "b": 5.632, "c": 5.36}, "sites": [["Ca", "2a", 0, 0.1861, 0], ["Zn", "4b", 0.2472, 0.3262, 0.4836], ["W", "2a", 0, 0.8096, 0.4788], ["N", "2a", 0, 0.1388, 0.5475], ["N", "2a", 0, 0.7783, 0.1318], ["N", "4b", 0.2107, 0.6621, 0.6099]], "relaxed_in": "r²SCAN", "starting_structure": "a calculated one from the Alexandria database"}, "values": {"mean_charges_e": {"Ca": 1.53, "Zn": 1.13, "W": 2.45, "N": -1.56}, "mean_basin_volumes_Å3": {"Ca": 12.6, "Zn": 11.2, "W": 12.0, "N": 15.2}}, "ground_state": {"method": "r²SCAN", "program": "our DFT code", "energy_above_hull_meV_per_atom": 4, "magnetic_order": "none"}, "run_times": {"this_property": ["Our DFT code, r²SCAN single point with Bader charges (16 atoms, 200 k-points): 47 s on 4 vCPUs (AMD EPYC)."]}}